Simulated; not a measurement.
{"formula": "Cu2ZnSiTe3S", "space_group": "Cm", "property": "point defect", "of": {"defect": "Al on Zn's site"}, "method": {"name": "DD-RSH-CAM supercell at one k-point, with the atoms held where r²SCAN left them after a search in PBEsol, and corrected for its size", "program": "VASP 6.6.1, with our DFT code for the band gap and the permittivities, and pydefect 0.10.1 for the correction", "known_error": "Seventeen donors' levels were 0.19 eV from measured ones on average, but the six deeper than 0.1 eV were 0.4 off and the worst 1.7."}, "notes": ["Charges from +1 to −1 were calculated, in a supercell of 48 atoms whose images lie 10.8 Å apart. There, at one mean-value k-point, away from Γ, VASP relaxed eleven defect structures with PBEsol, and then, with r²SCAN, the best at each charge that the defect held. A relaxation stops, often at its first step in the second functional, once it is predicted to gain under 4 meV more in the first or 8 meV in the second, and that gain is counted. One that runs out of steps may have up to 50 meV left. The size correction (after Kumagai and Oba) uses a static permittivity of 11.8 to 12.3 by axis.", "Only the nearest neighbours are listed, so longer bonds may be left out.", "A shallow level's depth isn't the hybrid's own, since the model takes its mass and permittivity from the study in r²SCAN.", "The remaining notes are on the crystal's structure and ground state.", "r²SCAN puts Cu's and Ag's filled d levels too high, so such a compound's gap is typically 0.6 to 1.1 eV too narrow, and can close."], "values": {"host_band_gap_eV": 1.29, "stable_charges": [1, 0], "transition_levels": [{"charges": "+1/0", "above_valence_band_eV": 1.27, "below_conduction_band_eV": 0.02, "kind": "shallow donor"}]}, "structure": {"cell": {"a": 8.15, "b": 8.236, "c": 7.008, "beta": 124.71}, "sites": [["Cu", "4b", 0, 0.2234, 0], ["Zn", "2a", 0.4683, 0, 0.4627], ["Si", "2a", 0.0046, 0, 0.4626], ["Te", "2a", 0.6222, 0, 0.2084], ["Te", "4b", 0.12, 0.2422, 0.7334], ["S", "2a", 0.1074, 0, 0.2331]], "relaxed_in": "r²SCAN", "starting_structure": "a calculated one from the Open Quantum Materials Database"}, "ground_state": {"method": "r²SCAN", "program": "our DFT code", "energy_above_hull_meV_per_atom": 48, "magnetic_order": "none"}, "notes_on_the_results": {"notes": ["VASP then ran DD-RSH-CAM on three of the defect's structures and on the perfect cell, with the atoms held. Those are the states that were stable in r²SCAN or might become so, and the hybrid hasn't tested any other charge. The valence-band top is the perfect cell's highest level, moved by r²SCAN's step from its k-point to the true top, and the gap of 1.3 eV is DD-RSH-CAM's by our DFT code. These values leave out spin–orbit coupling, which narrows the ground state's gap by 0.06 eV. DD-RSH-CAM's share of exact exchange falls from 100% at short range to 10% at long range, which is the inverse of the crystal's electronic permittivity, and is half way between at 0.4 Å. In our tests DD-RSH-CAM gives Cu₂O its measured gap, but makes those of CuCl, CuBr and CuI 0.5 to 0.8 eV too wide.", "As the Fermi level rises through the gap, the defect's charge goes from +1 to 0. (+1/0) is shallow: no deeper state of its electron was found, and a hydrogen-like model with a calculated band mass of 0.26 free-electron masses binds it by roughly 0.024 eV. No negative state was found to be stable in the gap (though the crossing (+1/−1) lies only 0.16 eV inside the conduction band).", "Counting from the valence-band top, the study from r²SCAN's energies, in HSE06's gap of 1.1 eV, has (+1/0) shallow, about 0.024 eV from the conduction-band bottom by a hydrogen-like model.", "At a charge of +1, it has 1 S at 2.38 Å and 3 Te at 2.66 to 2.69 Å, where Zn had 1 S at 2.42 Å and 3 Te at 2.64 to 2.70 Å."]}, "run_times": {"this_property": ["Our DFT code, r²SCAN DFPT permittivity and Born charges with their ground state (8 atoms, 200 k-points, further k-points of its own for the field's response): 98 s on 16 vCPUs (AMD EPYC).", "Our DFT code, RPA@r²SCAN dielectric matrix at one q-point with its ground state (8 atoms, 4 k-points, 807 empty bands, 150 eV screening cutoff): 29 s on 16 vCPUs (AMD EPYC).", "Our DFT code, DD-RSH-CAM single point (8 atoms, 75 k-points): 1.7 min on 16 vCPUs (AMD EPYC).", "Our DFT code, DD-RSH-CAM's screened stand-in single point with band energies (8 atoms, 75 k-points, bands at 3 k-points): 2.2 min on 16 vCPUs (AMD EPYC).", "Our DFT code, r²SCAN single point (8 atoms, 60 k-points): 8 s on 4 vCPUs (Intel Xeon 6975P-C).", "Our DFT code, HSE06 single point with band energies (8 atoms, 75 k-points, bands at 3 k-points): 1.8 min on 16 vCPUs (AMD EPYC).", "Our DFT code, r²SCAN single point with band energies (8 atoms, 100 k-points, bands at 4 k-points): 17 s on 4 vCPUs (Intel Xeon Platinum 8488C).", "Our DFT code, r²SCAN DFPT Γ-point phonons, permittivity and Born charges with their ground state (8 atoms, 200 k-points, further k-points of its own for the field's response): 2.2 min on 16 vCPUs (AMD EPYC).", "pydefect, finite-size charge corrections, 12 runs: 2 to 3 s each on 4 vCPUs, summing to 25 s.", "Its runs, timed or not, include those on the perfect crystal, and the semilocal search for the defect's structures."]}}